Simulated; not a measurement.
{"material": "CrSi on 6H-SiC(000-1)", "family": "contacts to silicon carbide", "design": {"semiconductor": "6H-SiC", "face": "(000-1)", "contact": "CrSi"}, "name": "CrSi on 6H-SiC(000-1)", "semiconductor": "6H-SiC", "semiconductor_face": "(000-1)", "contact": "CrSi", "contact_structure": "FeSi type", "contact_space_group": "P2_13", "spin": "collinear, started from parallel moments", "terminating_element": null, "segregated_element": null, "method": "Periodic cells of alternating semiconductor and contact, each with two interfaces and its own orientation of the contact, which takes the strain. The learned potential PET-MAD chose each cell's endings and arrangement. Our DFT code then relaxed all but the semiconductor's middle in r²SCAN (PAW, 480 eV). That build's own runs of the bulk crystals set its energies and levels against tables of the crystals' lattices, energies of formation and HSE06 band edges. Those tables and the comparison with measurements were made beforehand, with older builds of our DFT code. A barrier joins r²SCAN's Fermi level to the bulk's HSE06 band edges through the electrostatic potential in that middle, with spin–orbit coupling in the valence edge. It is the named face's, and the interface energy is the mean of that face's and the opposite one's. The interface energy is against the bulk semiconductor and the strained contact, whose strain energy is r²SCAN's, at the chemical potentials given, which are in the middle of any range that is left free, and against the pure element for any added atoms. What any stress in that crystal adds to their difference is taken out. The comparison with measurements doesn't test that strain energy. The interface energy with no reservoir has each cell at the potentials that favour it least, of those that the two crystals allow. A relaxation has settled once its forces are under 0.12 eV/Å and the next step promises under 0.03 eV, or once they are under 0.35 eV/Å and two steps have gained under 0.03 eV.", "check_against_measurements": {"summary": "This method failed its comparison with measurements on such contacts. Against 8 published barriers of cleanly laid or reacted contacts on bare 6H-SiC, it was 0.39 eV off (root mean square), and 0.18 eV too high on average. Seven more, on oxygen-covered 3C-SiC, were 0.71 eV too low. Over all 15, the difference between two contacts was 0.51 eV off, which is worse than the 0.41 eV of predicting none, and had the right sign in only 12 of 23 pairs that differ by 0.2 eV or more. Most compounds, and interface energies, are unchecked. The calculated gaps are 0.11 to 0.14 eV under the measured ones in Hara's thesis (Kyoto University). So these values are this method's, and aren't known to be a real contact's.", "properties": {}}, "notes": ["with one cell, the barrier is that of the arrangement found, and another search could give a different one", "on this polar face the barrier is rough, as the potential's slope in the semiconductor's middle is followed in a straight line to the face", "every interface is clean and at 0 K; the search lets the outer 3 to 4 Å of each crystal mix, which for a reactive metal can take up most or all of the contact, as that may be only 11 Å thick", "the search is short and can miss the lowest arrangement, and the barriers have no image lowering or band bending", "the k-mesh is shifted to leave out the zone's centre, so states at a band's very edge aren't sampled; a negative barrier means that the Fermi level lies in the band, and its size is rough", "VASP supplied the band edges' small steps from the k-mesh to the true extrema, and the spin–orbit shift", "the search could add or remove outer atoms, so the element that meets the contact needn't be the one that usually ends this face"], "electron_barrier_eV": null, "hole_barrier_eV": null, "hse06_band_gap_eV": 2.91, "interface_energy_J_per_m2": 1.97, "interface_energy_with_no_reservoir_J_per_m2": 2.04, "values_are": "means over the cells", "cells_without_a_result": 0, "barrier_standard_error_eV": null, "barrier_standard_error_is": null, "chemical_potentials_against_the_elements_eV": {"Si": -0.29, "C": -0.42, "Cr": -0.29}, "cells": [{"contact_face": "(111)", "contact_strains_percent": [-5.3, -5.3], "area_angstrom2": 32.8, "formula": "C32Cr23Si56", "electron_barrier_eV": null, "hole_barrier_eV": null, "interface_energy_J_per_m2": 1.97, "rough_electron_barrier_at_the_opposite_face_eV": null, "k_mesh": [6, 6, 1], "largest_force_eV_per_angstrom": 0.184, "relaxation_settled": true, "thickest_mixed_layer_angstrom": 0.0, "contact_atoms": 43, "contact_atoms_over_3.6_angstrom_from_the_semiconductors": 28, "structure_from_the_learned_potential": {"lattice_angstrom": [[6.153, 0.0, 0.0], [3.077, 5.329, 0.0], [1.539, 0.875, 36.666]], "species": ["Cr", "Cr", "Cr", "Si", "Cr", "Si", "Si", "Si", "Cr", "Cr", "Cr", "Si", "Si", "Si", "Si", "C", "C", "C", "C", "Si", "Si", "Si", "Si", "C", "C", "C", "C", "Si", "Si", "Si", "Si", "C", "C", "C", "C", "Si", "Si", "Si", "Si", "C", "C", "C", "C", "Si", "Si", "Si", "Si", "C", "C", "C", "C", "Si", "Si", "Si", "Si", "C", "C", "C", "C", "Si", "Si", "Si", "Si", "C", "C", "C", "C", "Si", "Si", "Si", "Si", "C", "C", "C", "C", "Si", "Si", "Si", "Si", "Cr", "Cr", "Cr", "Si", "Cr", "Si", "Si", "Si", "Cr", "Cr", "Cr", "Si", "Cr", "Si", "Si", "Si", "Cr", "Cr", "Cr", "Si", "Cr", "Si", "Si", "Si", "Cr", "Cr", "Cr", "Si", "Cr", "Si", "Si", "Si"], "cartesian_positions_angstrom": [[7.002, 4.911, -14.896], [6.905, 2.153, -14.9], [4.568, 3.61, -14.897], [3.083, 5.336, -13.89], [3.084, 1.782, -13.983], [7.582, 3.519, -13.012], [5.479, 4.813, -13.011], [5.414, 2.348, -13.009], [4.41, 0.531, -12.11], [3.502, 3.561, -12.112], [1.33, 1.259, -12.11], [3.077, 1.78, -10.389], [6.077, 1.806, -10.362], [7.704, 4.364, -10.362], [4.676, 4.495, -10.36], [1.517, 0.93, -9.766], [3.119, 3.553, -9.766], [4.591, 0.854, -9.766], [6.153, 3.555, -9.724], [1.528, 0.91, -7.872], [3.099, 3.554, -7.872], [4.604, 0.87, -7.872], [6.154, 3.554, -7.846], [3.077, 5.33, -7.261], [4.62, 2.65, -7.253], [1.55, 2.678, -7.253], [3.061, 0.005, -7.253], [0.001, 0.001, -5.351], [1.544, 2.669, -5.348], [6.149, 5.332, -5.348], [4.617, 2.66, -5.348], [4.614, 0.885, -4.725], [6.154, 3.553, -4.728], [1.537, 0.892, -4.725], [3.081, 3.554, -4.725], [4.615, 0.888, -2.831], [6.153, 3.553, -2.831], [1.538, 0.888, -2.831], [3.077, 3.553, -2.831], [3.077, 1.776, -2.204], [4.615, 4.441, -2.204], [6.153, 1.776, -2.204], [7.692, 4.441, -2.204], [3.077, 1.776, -0.317], [4.615, 4.441, -0.317], [6.153, 1.776, -0.317], [7.692, 4.441, -0.317], [0.0, 0.0, 0.307], [1.538, 2.664, 0.307], [6.153, 5.329, 0.307], [4.615, 2.664, 0.307], [0.0, 0.0, 2.2], [1.538, 2.664, 2.2], [6.153, 5.329, 2.2], [4.615, 2.664, 2.2], [3.077, 1.776, 2.831], [4.615, 4.441, 2.831], [6.153, 1.776, 2.831], [7.692, 4.441, 2.831], [3.082, 1.76, 4.726], [4.6, 4.441, 4.726], [6.162, 1.786, 4.726], [7.692, 4.439, 4.698], [4.64, 0.867, 5.34], [6.157, 3.582, 5.34], [1.538, 0.886, 5.379], [3.048, 3.538, 5.34], [3.013, 3.507, 7.226], [6.148, 3.626, 7.225], [4.683, 0.851, 7.225], [1.538, 0.885, 7.287], [4.615, 2.661, 7.658], [3.132, 0.098, 7.914], [7.577, 2.66, 7.915], [3.136, 5.227, 7.915], [4.616, 2.664, 9.446], [7.174, 2.614, 9.856], [3.296, 0.479, 9.857], [3.386, 4.901, 9.857], [3.019, 2.655, 11.07], [5.43, 1.288, 11.07], [5.412, 4.055, 11.073], [7.699, 4.444, 11.574], [1.541, 0.89, 11.709], [3.665, 1.45, 12.878], [4.042, 4.101, 12.881], [6.148, 2.444, 12.882], [6.237, 4.543, 13.617], [2.18, 3.122, 13.618], [5.436, 0.327, 13.624], [1.543, 0.888, 14.316], [4.616, 2.662, 14.846], [3.037, 4.217, 15.546], [4.057, 0.519, 15.555], [6.754, 3.252, 15.55], [5.253, 4.89, 16.312], [2.364, 2.106, 16.317], [6.234, 0.987, 16.316], [4.622, 2.661, 17.144], [7.694, 4.437, 17.558], [3.04, 0.678, 18.235], [7.122, 2.286, 18.244], [3.69, 5.014, 18.244], [5.269, 1.292, 18.995], [5.476, 3.912, 18.997], [3.112, 2.77, 18.998], [7.698, 4.434, 19.918], [1.544, 0.883, 20.282], [6.185, 2.477, 20.838], [3.993, 4.105, 20.845], [3.682, 1.39, 20.846]]}, "structure_relaxed_in_r2scan": {"lattice_angstrom": [[6.153, 0.0, 0.0], [3.077, 5.329, 0.0], [1.538, 0.889, 37.072]], "species": ["Cr", "Cr", "Cr", "Si", "Cr", "Si", "Si", "Si", "Cr", "Cr", "Cr", "Si", "Si", "Si", "Si", "C", "C", "C", "C", "Si", "Si", "Si", "Si", "C", "C", "C", "C", "Si", "Si", "Si", "Si", "C", "C", "C", "C", "Si", "Si", "Si", "Si", "C", "C", "C", "C", "Si", "Si", "Si", "Si", "C", "C", "C", "C", "Si", "Si", "Si", "Si", "C", "C", "C", "C", "Si", "Si", "Si", "Si", "C", "C", "C", "C", "Si", "Si", "Si", "Si", "C", "C", "C", "C", "Si", "Si", "Si", "Si", "Cr", "Cr", "Cr", "Si", "Cr", "Si", "Si", "Si", "Cr", "Cr", "Cr", "Si", "Cr", "Si", "Si", "Si", "Cr", "Cr", "Cr", "Si", "Cr", "Si", "Si", "Si", "Cr", "Cr", "Cr", "Si", "Cr", "Si", "Si", "Si"], "cartesian_positions_angstrom": [[7.014, 4.887, -14.925], [6.878, 2.139, -14.924], [4.567, 3.629, -14.925], [3.076, 5.327, -13.942], [3.077, 1.775, -13.952], [7.546, 3.49, -13.017], [5.511, 4.788, -13.018], [5.403, 2.377, -13.017], [4.459, 0.535, -12.087], [3.461, 3.594, -12.085], [1.311, 1.201, -12.086], [3.077, 1.776, -10.403], [6.071, 1.809, -10.369], [7.705, 4.354, -10.369], [4.683, 4.496, -10.368], [1.515, 0.932, -9.773], [3.125, 3.551, -9.771], [4.59, 0.847, -9.772], [6.153, 3.553, -9.724], [1.529, 0.909, -7.886], [3.099, 3.55, -7.885], [4.601, 0.87, -7.885], [6.153, 3.553, -7.855], [3.077, 5.329, -7.267], [4.619, 2.649, -7.251], [1.55, 2.676, -7.25], [3.061, 0.005, -7.25], [-0.0, -0.0, -5.361], [1.544, 2.668, -5.353], [6.148, 5.332, -5.353], [4.615, 2.658, -5.354], [4.615, 0.885, -4.724], [6.153, 3.552, -4.726], [1.535, 0.89, -4.724], [3.08, 3.554, -4.724], [4.615, 0.888, -2.831], [6.153, 3.553, -2.831], [1.538, 0.888, -2.831], [3.077, 3.553, -2.831], [3.077, 1.776, -2.204], [4.615, 4.441, -2.204], [6.153, 1.776, -2.204], [7.692, 4.441, -2.204], [3.077, 1.776, -0.317], [4.615, 4.441, -0.317], [6.153, 1.776, -0.317], [7.692, 4.441, -0.317], [0.0, 0.0, 0.307], [1.538, 2.664, 0.307], [6.153, 5.329, 0.307], [4.615, 2.664, 0.307], [0.0, 0.0, 2.2], [1.538, 2.664, 2.2], [6.153, 5.329, 2.2], [4.615, 2.664, 2.2], [3.077, 1.776, 2.831], [4.615, 4.441, 2.831], [6.153, 1.776, 2.831], [7.692, 4.441, 2.831], [3.079, 1.762, 4.731], [4.601, 4.446, 4.731], [6.166, 1.786, 4.731], [7.692, 4.441, 4.703], [4.641, 0.873, 5.329], [6.154, 3.583, 5.331], [1.539, 0.888, 5.371], [3.05, 3.539, 5.329], [3.021, 3.517, 7.222], [6.151, 3.619, 7.223], [4.674, 0.859, 7.222], [1.538, 0.889, 7.289], [4.615, 2.665, 7.676], [3.126, 0.088, 7.914], [7.592, 2.665, 7.916], [3.128, 5.243, 7.914], [4.614, 2.664, 9.471], [7.187, 2.667, 9.849], [3.331, 0.438, 9.849], [3.327, 4.891, 9.85], [3.023, 2.68, 11.126], [5.398, 1.279, 11.126], [5.424, 4.034, 11.126], [7.692, 4.442, 11.768], [1.538, 0.889, 11.712], [3.642, 1.414, 12.965], [4.018, 4.132, 12.965], [6.183, 2.448, 12.966], [6.206, 4.521, 13.814], [2.212, 3.114, 13.813], [5.427, 0.358, 13.815], [1.539, 0.888, 14.519], [4.614, 2.665, 14.91], [3.042, 4.22, 15.736], [4.052, 0.526, 15.737], [6.747, 3.248, 15.736], [5.275, 4.886, 16.531], [2.358, 2.126, 16.531], [6.209, 0.98, 16.531], [4.614, 2.663, 17.364], [7.69, 4.44, 17.81], [3.01, 0.708, 18.452], [7.11, 2.253, 18.453], [3.721, 5.031, 18.452], [5.245, 1.264, 19.272], [5.51, 3.91, 19.27], [3.086, 2.818, 19.271], [7.69, 4.44, 20.272], [1.538, 0.887, 20.548], [6.151, 2.482, 21.152], [4.003, 4.086, 21.154], [3.687, 1.424, 21.154]]}}], "notes_on_the_results": {"why_null": "Values of electron_barrier_eV, hole_barrier_eV, barrier_standard_error_eV, barrier_standard_error_is and rough_electron_barrier_at_the_opposite_face_eV that aren't known to be sound are left out.", "notes": ["in the cell the relaxation counts as settled only because its last two steps gained under 0.03 eV, so its energy could fall further", "the search could add or remove atoms at the chemical potentials given, as if from a reservoir, and the interface energy includes what that gained; had the two crystals been their only source, with pure elements left over, the same cells would give 2.04 J/m², or less if those elements reacted in turn", "the learned potential has no spin; in r²SCAN the moments were started parallel, and some may have turned over; no other start was tried, though another order may lie lower, and the real crystal may be antiferromagnetic or nonmagnetic"]}, "run_times": ["structure search with the learned potential PET-MAD (111 atoms): 632 s on 16 vCPUs (AMD EPYC).", "r²SCAN relaxation in our DFT code (111 atoms): 6,923 s on 16 vCPUs (Intel Xeon).", "r²SCAN relaxation of a contact's cell in our DFT code (111 atoms): 695 s on 32 vCPUs (AMD EPYC).", "r²SCAN single point of a contact's cell in our DFT code (111 atoms): 181 s on 60 vCPUs (AMD EPYC).", "r²SCAN single point of the bulk semiconductor in our DFT code (12 atoms): 5 s on 16 vCPUs (AMD EPYC).", "r²SCAN single points of the bulk references in our DFT code, 4 runs (1 to 12 atoms): 5 to 21 s each on 8 vCPUs (AMD EPYC, Intel Xeon).", "r²SCAN single points of the bulk references in our DFT code (2 atoms): 4 s on 16 vCPUs (AMD EPYC).", "r²SCAN relaxation of the bulk contact, strained and unstrained, in our DFT code (8 atoms): 376 s on 4 vCPUs (Intel Xeon)."]}